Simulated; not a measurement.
{"formula": "CuSO4·3H2O", "space_group": "Cc", "property": "a calculation that gave no result", "of": {"calculation": "Bader's analysis"}, "method": {"name": "Bader's analysis, for the crystal as relaxed in r²SCAN+U (U = 3 eV on Cu)", "program": "dft"}, "notes": ["The remaining notes are on the crystal's structure and ground state.", "In our tests on ten oxides and oxychlorides of divalent Cu, the gap in r²SCAN with a U missed measured ones by 0.4 eV on average, and was from 1.0 too narrow to 0.4 too wide.", "r²SCAN+U can choose the wrong magnetic order, or give one to a crystal that really has none."], "caution": "The crystal's structure or ground state is in some doubt; see the notes after the results.", "structure": {"cell": {"a": 5.518, "b": 13.042, "c": 7.368, "beta": 95.93}, "sites": [["Cu", "4a", 0, 0.1343, 0], ["H", "4a", 0.0585, 0.333, 0.5277], ["H", "4a", 0.0837, 0.103, 0.3503], ["H", "4a", 0.1974, 0.3101, 0.723], ["H", "4a", 0.2371, 0.1969, 0.2869], ["H", "4a", 0.3462, 0.0829, 0.7904], ["H", "4a", 0.381, 0.0288, 0.9837], ["S", "4a", 0.2399, 0.3864, 0.0826], ["O", "4a", 0.0207, 0.4453, 0.1172], ["O", "4a", 0.1712, 0.1297, 0.2504], ["O", "4a", 0.179, 0.3039, 0.9491], ["O", "4a", 0.211, 0.3065, 0.5904], ["O", "4a", 0.3122, 0.0909, 0.9183], ["O", "4a", 0.3373, 0.3343, 0.2566], ["O", "4a", 0.4257, 0.4551, 0.0181]], "relaxed_in": "r²SCAN+U (U = 3 eV on Cu)", "starting_structure": "a measured one from the Crystallography Open Database"}, "ground_state": {"method": "r²SCAN+U", "program": "dft", "energy_above_hull_meV_per_atom": 0, "magnetic_order": "ferromagnetic", "kind_of_order_is_decided_in_this_method": false}, "notes_on_the_results": {"notes": ["The DFT code has no result, since this run didn't finish.", "The remaining notes are on the crystal's structure and ground state.", "The magnetic order is undecided, since the lowest states are too close to rank with confidence.", "The gap depends on the order: in r²SCAN+U and on the same k-points, another state, with opposed spins and no net moment, has a gap that is 0.11 eV wider."]}, "run_times": {"this_calculation": ["r²SCAN+U single point with Bader charges, stopped by an error, 3 runs (30 atoms, 160 k-points, spin-polarised): 1.7 to 2.6 min each on 16 vCPUs (AMD EPYC), summing to 6.2 min."]}}